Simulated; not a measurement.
{"formula": "CaZn3(CO3)4", "space_group": "R32", "property": "Bader charges", "method": {"name": "r²SCAN, with Bader's analysis of the density", "program": "our DFT code", "known_error": "In our tests on over 100 crystals, our DFT code's and VASP's mean charges of an element differed by 0.01 e in the median, and by about 0.3 e at most, in perchlorates, where our DFT code's match a calculation with all the electrons."}, "notes": ["A Bader charge is not an oxidation state: in a salt it's usually smaller, and in an alloy it also counts how the atoms share the space.", "Our own script averages the atoms' charges, and gives any maximum of the density on a bond between two like atoms of a non-metal or metalloid to those atoms.", "The remaining notes are on the crystal's structure and ground state.", "The gap in r²SCAN is typically 20 to 30% too narrow, by our tests."], "values": {"mean_charges_e": {"Ca": 1.67, "Zn": 1.47, "C": 2.39, "O": -1.3}, "mean_basin_volumes_Å3": {"Ca": 12.0, "Zn": 8.8, "C": 2.9, "O": 12.9}}, "structure": {"cell": {"a": 9.53, "c": 7.807}, "sites": [["Ca", "3a", 0, 0, 0], ["Zn", "9d", 0.5379, 0, 0], ["C", "3b", 0, 0, 0.5], ["C", "9e", 0.4581, 0, 0.5], ["O", "9e", 0.5932, 0, 0.5], ["O", "9e", 0.8651, 0, 0.5], ["O", "18f", 0.0076, 0.2054, 0.1807]], "relaxed_in": "r²SCAN", "starting_structure": "a calculated one from the Alexandria database"}, "ground_state": {"method": "r²SCAN", "program": "our DFT code", "energy_above_hull_meV_per_atom": 16, "magnetic_order": "none"}, "run_times": {"this_property": ["Our DFT code, r²SCAN single point with Bader charges (20 atoms, 176 k-points): 36 s on 4 vCPUs (AMD EPYC)."]}}